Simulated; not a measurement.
{"material": "amorphous SiO₂/largely crystalline HfO₂ with an oxide layer of 50% Al and 50% Tc", "family": "dipole layers between amorphous silica and largely crystalline hafnia", "design": {"dopant": "Tc", "codopant": "Al", "share": 50}, "added_cations_1e14_per_cm2": {"Al": 3.63, "Tc": 3.63}, "method": "Learned potentials made this structure. NEP89 quenched the two films, and PET-MAD relaxed them, and then, with every mass set to 25 u, melted the middle of the stack at 5000 K, held it at 3200 K for 4.5 ps, cooled it to 1400 K in 9 ps and then to 100 K, and relaxed it. r²SCAN at 500 eV (PAW, Γ point, dipole correction) then relaxed it for up to 12 steps, towards 0.12 eV/Å. Atoms tagged 0 stayed where the potentials put them, and those tagged 2 moved as one body. The undoped stacks' and crystalline oxides' values were calculated beforehand in the DFT code, with the same PAW files. A threshold shift is the vacuum step of a blank, which is the same stack with a layer of HfO₂, less this stack's. In trials with Tc alone, no chain of bonds joined the silica to the hafnia in 8 of 11 cells. The shift of such a cell is that of two separate faces with the oxide between them, and not of a bonded gate stack.", "check_against_measurements": "This method missed its check: for six elements, differences between mean shifts were 0.32 V off, where 0.25 was allowed and predicting no change gives 0.44. That supports a large change's direction, and not its size. The other quantities are unchecked. Measured with Al alone, in other stacks: +40 mV for each 10¹⁴/cm² (Suarez-Segovia et al., IEEE Electron Device Letters), and +0.12 V for 0.56 nm of its oxide (Zheng et al., IEEE Transactions on Electron Devices, 2022). No measured shift was compared for Tc.", "limits": "There is no silicon channel, gate metal or fixed charge, and the layer was put at the interface by hand. The potentials have no explicit long-range electrostatics. PET-MAD's energies favour large dipoles more than r²SCAN's do, so it probably exaggerates differences between layers. The slab's free faces can set its gap. The melt's height is fixed by an assumed volume for each oxide, which the added thickness mostly repeats.", "note": "This is one small glass. Its step scatters from glass to glass by 0.6 to 1.2 V, depending on the layer, so only the mean of many is a prediction. A state's shares are as the DFT code divides it among the atoms, and another division would give other shares.", "zero_of_the_shifts": "The blank only adds HfO₂ to HfO₂, which should shift nothing, yet its vacuum step lies 0.26 ± 0.05 V from that of the stack with no layer, for an unknown cause. So the zero of these shifts is unsure by about that much, and those from the blank were mostly more negative than the measured ones.", "left_out_of_the_mean_because": "the gap was under 0.2 eV", "r2SCAN": {"vacuum_step_hafnia_less_silica_eV": -4.365, "slab_gap_eV": 0.015, "highest_filled_state_shares": {"O": 0.96, "Si": 0.04, "Hf": 0.0, "Tc": 0.0, "Al": 0.0}, "lowest_empty_state_shares": {"O": 0.44, "Si": 0.0, "Hf": 0.01, "Tc": 0.53, "Al": 0.02}, "threshold_shift_V": 3.075, "largest_force_left_eV_per_angstrom": 0.471, "dopants": {"Al": {"effective_coordination_number": 4.2, "oxygen_bond_angstrom": 1.782, "share_of_its_oxygens_on_Si": 0.27, "share_of_its_oxygens_on_Hf": 0.47}, "Tc": {"effective_coordination_number": 3.81, "oxygen_bond_angstrom": 1.747, "share_of_its_oxygens_on_Si": 0.06, "share_of_its_oxygens_on_Hf": 0.31}}, "Si_O_Si_bridges": 45, "oxygens_on_one_Si": 7, "O_O_bonds": 1}, "structure_from_the_learned_potentials": {"cell_angstrom": [10.5, 10.5, 31.0], "elements": "O Si O Si O O O Si Si Si Si O O O O O O O Si O O O O O O O O Si Si O O O Si Si Si Si O O O O O Si O Si Si O O Si O O O Si Si Si O O Si O O O O O O O O O O Si Si O O Si O O O Hf Hf O O O O Hf Hf O O Hf O O O Hf Hf O Hf O O O O O O Hf Hf Hf O Hf Hf O O O O O O O O O Hf Hf Hf O O O O Hf Hf O O O Hf O O Hf O Hf Hf O Hf O O O O Hf O O O O O O Tc O Al O O O Tc O O Al O O Tc O O O Al O O O O O O Tc O Al", "tags": "0001110010001000011100110010001011000011000011100001111111001111101111101221112211222212211111211122221112111111111222212222221111212121221222221111111111111111111111111111", "positions_angstrom": [[5.39, 8.342, 6.109], [2.246, 3.444, 6.193], [2.34, 6.485, 8.177], [2.348, 8.938, 11.782], [8.963, 4.76, 11.014], [5.762, 10.349, 12.557], [1.194, 2.421, 5.476], [0.856, 8.887, 6.692], [7.425, 4.562, 10.32], [4.861, 2.137, 6.808], [2.404, 6.354, 6.548], [0.125, 1.775, 7.801], [9.59, 9.255, 10.783], [1.341, 10.381, 6.254], [5.27, 7.155, 8.425], [6.27, 3.005, 6.82], [5.158, 4.375, 8.668], [3.535, 4.085, 10.482], [2.678, 1.529, 11.136], [8.593, 7.278, 12.381], [3.773, 2.955, 5.901], [7.704, 4.504, 8.703], [3.573, 7.11, 18.07], [6.107, 7.758, 12.839], [3.962, 6.274, 6.179], [1.108, 8.76, 8.289], [2.436, 8.103, 10.398], [6.443, 4.4, 7.672], [5.823, 9.786, 6.723], [7.312, 9.922, 6.134], [7.612, 0.41, 10.702], [1.628, 7.661, 5.953], [7.098, 6.546, 12.386], [6.966, 2.418, 14.545], [0.986, 2.712, 8.781], [5.941, 8.342, 9.28], [6.418, 5.698, 6.68], [5.719, 9.681, 8.352], [4.235, 1.728, 10.731], [1.06, 8.134, 12.476], [4.353, 1.982, 8.359], [0.433, 1.247, 6.297], [5.031, 0.62, 6.249], [8.786, 10.09, 6.687], [9.274, 8.753, 12.32], [5.114, 8.628, 10.615], [3.651, 8.685, 12.717], [1.553, 7.498, 9.191], [9.752, 8.802, 6.424], [9.444, 0.815, 5.835], [1.853, 4.984, 5.858], [2.735, 4.169, 11.905], [0.038, 5.074, 10.531], [5.166, 8.877, 12.2], [2.258, 0.026, 11.621], [2.357, 2.609, 12.323], [7.261, 0.428, 12.305], [6.314, 3.355, 10.585], [0.121, 3.906, 9.428], [8.699, 10.322, 8.302], [7.524, 8.385, 9.606], [6.775, 5.977, 10.888], [5.588, 3.188, 14.603], [0.334, 6.554, 9.835], [1.636, 1.784, 9.913], [2.088, 3.343, 7.792], [1.248, 4.892, 11.64], [8.386, 9.768, 9.793], [4.73, 3.103, 9.752], [6.707, 5.372, 13.418], [7.422, 1.855, 13.096], [5.295, 6.881, 6.823], [3.742, 2.26, 19.668], [7.754, 0.527, 25.52], [7.426, 9.277, 23.707], [2.328, 3.853, 19.936], [7.102, 0.327, 19.925], [0.775, 0.466, 21.912], [10.195, 0.532, 25.469], [4.897, 9.283, 23.511], [5.609, 5.78, 19.881], [10.11, 2.287, 21.429], [1.064, 4.027, 23.996], [2.503, 4.026, 25.522], [4.944, 7.531, 25.469], [8.9, 5.777, 25.096], [8.858, 3.791, 21.065], [7.754, 4.027, 25.524], [2.177, 2.277, 23.708], [7.138, 4.236, 20.0], [4.964, 5.662, 17.521], [8.741, 0.833, 21.115], [4.837, 2.479, 18.053], [6.003, 0.5, 21.815], [2.504, 0.526, 25.522], [6.124, 4.017, 18.023], [8.296, 9.869, 12.994], [1.432, 5.918, 16.984], [7.426, 2.278, 23.709], [3.648, 5.776, 25.097], [3.649, 9.275, 25.096], [6.314, 4.028, 23.997], [2.78, 5.857, 20.118], [6.868, 7.496, 19.982], [9.888, 9.411, 21.396], [2.176, 9.277, 23.708], [1.038, 7.898, 18.765], [3.439, 7.729, 21.632], [8.288, 6.058, 20.256], [0.837, 4.053, 21.828], [6.109, 4.016, 21.811], [3.177, 9.314, 16.296], [6.735, 6.896, 17.89], [3.556, 3.959, 21.546], [4.827, 2.287, 21.433], [1.063, 0.527, 23.996], [8.9, 2.277, 25.097], [10.195, 4.032, 25.466], [10.149, 2.284, 23.512], [6.036, 7.476, 21.837], [7.755, 7.527, 25.521], [1.064, 7.527, 23.994], [8.899, 9.277, 25.096], [2.504, 7.525, 25.52], [10.148, 9.286, 23.51], [10.148, 5.786, 23.51], [4.34, 5.952, 21.487], [0.143, 3.51, 16.559], [0.325, 10.029, 19.71], [10.108, 5.613, 21.157], [2.176, 5.776, 23.707], [4.522, 9.328, 21.498], [6.314, 7.527, 23.996], [3.356, 0.45, 21.363], [6.313, 0.526, 23.995], [8.573, 3.42, 18.364], [7.427, 5.776, 23.71], [10.195, 7.532, 25.467], [0.139, 7.532, 21.615], [3.649, 2.276, 25.098], [4.899, 2.283, 23.513], [4.944, 4.031, 25.469], [4.945, 0.528, 25.468], [4.898, 5.786, 23.512], [8.949, 5.697, 16.892], [3.34, 1.608, 16.818], [9.05, 3.97, 16.77], [5.897, 0.75, 18.098], [9.977, 9.905, 18.153], [8.429, 0.278, 18.204], [0.129, 8.934, 13.277], [4.906, 5.589, 15.664], [1.929, 6.513, 18.461], [6.999, 9.056, 16.532], [3.672, 4.835, 13.048], [7.119, 0.233, 16.952], [3.48, 4.266, 18.165], [9.427, 8.385, 17.391], [8.014, 7.565, 16.624], [6.342, 2.302, 19.981], [8.25, 8.948, 20.323], [0.708, 0.11, 17.044], [5.127, 4.821, 14.029], [0.62, 5.191, 19.426], [7.059, 1.246, 15.628], [8.142, 7.209, 15.028], [8.162, 3.463, 15.291], [5.728, 9.238, 19.848], [1.096, 2.152, 19.997], [2.503, 0.077, 17.137], [2.751, 10.315, 18.871], [1.824, 0.525, 20.355]]}, "structure_after_r2SCAN": {"cell_angstrom": [10.5, 10.5, 31.0], "elements": "O Si O Si O O O Si Si Si Si O O O O O O O Si O O O O O O O O Si Si O O O Si Si Si Si O O O O O Si O Si Si O O Si O O O Si Si Si O O Si O O O O O O O O O O Si Si O O Si O O O Hf Hf O O O O Hf Hf O O Hf O O O Hf Hf O Hf O O O O O O Hf Hf Hf O Hf Hf O O O O O O O O O Hf Hf Hf O O O O Hf Hf O O O Hf O O Hf O Hf Hf O Hf O O O O Hf O O O O O O Tc O Al O O O Tc O O Al O O Tc O O O Al O O O O O O Tc O Al", "tags": "0001110010001000011100110010001011000011000011100001111111001111101111101221112211222212211111211122221112111111111222212222221111212121221222221111111111111111111111111111", "positions_angstrom": [[5.39, 8.342, 6.109], [2.246, 3.444, 6.193], [2.34, 6.485, 8.177], [2.33, 8.898, 11.786], [8.943, 4.752, 11.002], [5.709, 10.24, 12.603], [1.194, 2.421, 5.476], [0.856, 8.887, 6.692], [7.419, 4.555, 10.306], [4.861, 2.137, 6.808], [2.404, 6.354, 6.548], [0.125, 1.775, 7.801], [9.583, 9.262, 10.754], [1.341, 10.381, 6.254], [5.27, 7.155, 8.425], [6.27, 3.005, 6.82], [5.158, 4.375, 8.668], [3.495, 4.019, 10.417], [2.67, 1.483, 11.114], [8.558, 7.263, 12.29], [3.773, 2.955, 5.901], [7.704, 4.504, 8.703], [3.287, 6.776, 17.702], [6.064, 7.638, 12.863], [3.962, 6.274, 6.179], [1.108, 8.76, 8.289], [2.442, 8.082, 10.401], [6.443, 4.4, 7.672], [5.823, 9.786, 6.723], [7.312, 9.922, 6.134], [7.523, 0.325, 10.67], [1.628, 7.661, 5.953], [7.088, 6.488, 12.324], [6.771, 2.319, 14.434], [0.986, 2.712, 8.781], [5.941, 8.342, 9.28], [6.418, 5.698, 6.68], [5.719, 9.681, 8.352], [4.245, 1.683, 10.718], [1.04, 8.113, 12.498], [4.353, 1.982, 8.359], [0.433, 1.247, 6.297], [5.031, 0.62, 6.249], [8.786, 10.09, 6.687], [9.238, 8.738, 12.266], [5.131, 8.588, 10.631], [3.618, 8.6, 12.73], [1.553, 7.498, 9.191], [9.752, 8.802, 6.424], [9.444, 0.815, 5.835], [1.853, 4.984, 5.858], [2.691, 4.143, 11.833], [0.015, 5.081, 10.512], [5.134, 8.77, 12.219], [2.267, -0.006, 11.643], [2.364, 2.581, 12.287], [7.18, 0.333, 12.259], [6.287, 3.348, 10.56], [0.121, 3.906, 9.428], [8.699, 10.322, 8.302], [7.529, 8.343, 9.575], [6.744, 5.97, 10.818], [5.417, 3.152, 14.541], [0.327, 6.561, 9.841], [1.643, 1.761, 9.898], [2.088, 3.343, 7.792], [1.215, 4.861, 11.623], [8.368, 9.734, 9.758], [4.726, 3.076, 9.742], [6.725, 5.234, 13.279], [7.28, 1.776, 13.014], [5.295, 6.881, 6.823], [3.73, 1.948, 19.029], [7.434, 0.111, 25.088], [7.106, 8.861, 23.275], [2.197, 3.414, 19.321], [6.891, -0.074, 19.585], [0.575, 0.065, 21.469], [9.875, 0.116, 25.037], [4.577, 8.867, 23.079], [5.38, 5.392, 19.486], [9.898, 1.893, 20.984], [0.744, 3.611, 23.564], [2.183, 3.61, 25.09], [4.624, 7.115, 25.037], [8.58, 5.361, 24.664], [8.623, 3.402, 20.739], [7.434, 3.611, 25.092], [1.857, 1.861, 23.276], [6.915, 3.815, 19.626], [4.798, 5.386, 17.223], [8.542, 0.397, 20.78], [4.641, 2.104, 17.26], [5.702, 0.046, 21.432], [2.184, 0.11, 25.09], [5.89, 3.633, 17.665], [8.255, 9.831, 12.973], [1.028, 5.777, 16.589], [7.106, 1.862, 23.277], [3.328, 5.36, 24.665], [3.329, 8.859, 24.664], [5.994, 3.612, 23.565], [2.569, 5.39, 19.682], [6.664, 7.097, 19.6], [9.698, 8.997, 20.953], [1.856, 8.861, 23.275], [0.824, 7.463, 18.664], [3.191, 7.287, 21.184], [8.076, 5.653, 19.896], [0.563, 3.635, 21.446], [5.78, 3.684, 21.407], [2.493, 8.88, 15.704], [6.492, 6.66, 17.586], [3.284, 3.466, 21.039], [4.593, 1.857, 20.927], [0.743, 0.111, 23.564], [8.58, 1.861, 24.665], [9.875, 3.616, 25.034], [9.829, 1.868, 23.08], [5.754, 7.068, 21.443], [7.435, 7.111, 25.089], [0.744, 7.111, 23.562], [8.579, 8.861, 24.664], [2.184, 7.109, 25.088], [9.828, 8.87, 23.078], [9.827, 5.37, 23.078], [4.093, 5.486, 21.056], [0.026, 3.195, 16.374], [0.064, 9.69, 19.253], [9.897, 5.189, 20.739], [1.856, 5.36, 23.275], [4.261, 8.894, 21.038], [5.993, 7.111, 23.564], [3.133, 0.059, 20.771], [5.993, 0.11, 23.563], [8.396, 2.998, 18.15], [7.106, 5.36, 23.278], [9.875, 7.116, 25.035], [-0.048, 7.106, 21.273], [3.329, 1.86, 24.666], [4.579, 1.867, 23.081], [4.624, 3.615, 25.037], [4.625, 0.112, 25.036], [4.577, 5.37, 23.08], [8.633, 5.372, 16.738], [3.08, 1.217, 16.18], [8.932, 3.663, 16.618], [5.61, 0.41, 17.795], [9.699, 9.651, 17.708], [8.148, -0.028, 17.875], [0.08, 8.933, 13.231], [4.86, 5.605, 15.397], [1.662, 6.16, 18.082], [6.895, 8.759, 16.094], [3.642, 4.842, 12.927], [6.844, -0.113, 16.628], [3.22, 3.951, 17.585], [9.254, 8.039, 17.191], [7.893, 7.223, 16.287], [6.324, 1.878, 19.8], [8.025, 8.542, 19.993], [0.332, -0.057, 16.576], [5.107, 4.784, 13.84], [0.412, 4.765, 18.976], [6.561, 1.156, 15.54], [8.271, 6.912, 14.738], [8.063, 3.205, 15.109], [5.509, 8.825, 19.449], [0.916, 1.779, 19.538], [2.129, -0.247, 16.551], [2.431, 9.986, 18.285], [1.575, 0.126, 19.824]]}, "run_times": ["melt and quench of 2 cells with the learned potential PET-MAD, 64 runs (172 atoms): 3,551 to 6,414 s each on 4 vCPUs (AMD EPYC, Intel Xeon).", "r²SCAN relaxation, 128 runs (172 atoms): 168 to 1,793 s each on 16 vCPUs (AMD EPYC, Intel Xeon).", "HSE06 single point, 2 runs (172 atoms): 1,101 to 1,253 s each on 16 vCPUs (AMD EPYC, Intel Xeon)."]}